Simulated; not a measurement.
{"formula": "La5MgIn3", "space_group": "P6_3/mcm", "property": "magnetic ground state among collinear orders", "method": {"name": "r²SCAN", "program": "dft", "known_error": "On metals with no moment on V to Ni or in an f shell in our tests, it told rightly whether a magnet has a net moment or is an antiferromagnet in 4 of 7, gave moments to 7 of 18 that have no magnetic order, and made weak magnets' moments several times too large. Its competing phases and elements may have used any of our builds. Put on one zero, their energies agreed within 0.13 meV per atom in nine of ten, but about one magnetic run in fifty ended in another state."}, "notes": ["The moments are spins alone, and a site's is that within a sphere whose radius is about 0.4 of its atom's shortest bond.", "A label such as La1 counts that element's sites, in the structure's order."], "caution": "Some of these results are doubtful; see the notes after them.", "values": {"magnetic_order": "antiferromagnetic", "kind_of_order_is_decided_in_this_method": true, "net_moment_μB_per_formula_unit": 0.0, "site_moments_μB": {"La1": [0.36, -0.36]}, "list_of_orders": [{"order": "the ground state's order (spins opposed in none of the La1–La1 pairs at 3.47 Å and all at 5.66 Å)", "energy_meV_per_magnetic_atom": -5.1}, {"order": "spins opposed in none of the La1–La1 pairs at 3.47 Å and 1/3 at 5.66 Å", "energy_meV_per_magnetic_atom": -2.4}, {"order": "spins opposed in none of the La1–La1 pairs at 3.47 Å and 2/3 at 5.66 Å", "energy_meV_per_magnetic_atom": -0.8}, {"order": "parallel spins", "energy_meV_per_magnetic_atom": 0}]}, "structure": {"cell": {"a": 9.801, "c": 6.934}, "sites": [["La", "4d", "1/3", "2/3", 0], ["La", "6g", 0.3126, 0, 0.25], ["Mg", "2b", 0, 0, 0], ["In", "6g", 0.6523, 0, 0.25]], "relaxed_in": "r²SCAN", "starting_structure": "a calculated one from the Alexandria database"}, "ground_state": {"method": "r²SCAN", "program": "dft", "energy_above_hull_meV_per_atom": 40}, "notes_on_the_results": {"notes": ["By their coarse meshes of k-points, the list's energies can be several meV off.", "Spins are parallel out to 3.47 Å, and opposed in all of the La1–La1 pairs at 5.66 Å and in all at 6.64 Å. The spins form alternating (100) layers, 2.8 to 5.7 Å apart. DFT often gives a metal weak moments that the real one lacks, so this one's may not be real.", "This is the lowest state found from 14 collinear starts. The list's distances and energies, per magnetic atom, are from rougher runs with fewer k-points, on the structure relaxed from parallel spins. With the full k-points, and relaxed only where that promised a gain, this state lies 5.3 meV per magnetic atom below parallel spins. Relaxing this order promised next to no gain, so its structure is the one to which the parallel start relaxed. The list leaves out further states, from +5.3 up. The atoms that count as magnetic here are 2/5 of the La."]}}